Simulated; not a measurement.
{"formula": "Ti5S2", "space_group": "C2/c", "property": "Bader charges", "method": {"name": "r²SCAN, with Bader's analysis of the density", "program": "our DFT code", "known_error": "In our tests on over 100 crystals, our DFT code's and VASP's mean charges of an element differed by 0.01 e in the median, and by about 0.3 e at most, in perchlorates, where our DFT code's match a calculation with all the electrons."}, "notes": ["Sites are numbered by element in the order of the structure's list, and are given only where an element's atoms differ by 0.05 e or more.", "A Bader charge is not an oxidation state: in a salt it's usually smaller, and in an alloy it also counts how the atoms share the space.", "Our own script averages the atoms' charges, and gives any maximum of the density on a bond between two like atoms of a non-metal or metalloid to those atoms.", "Electrons between the atoms, as in an electride, count as an atom's unless the density has a maximum there."], "values": {"mean_charges_e": {"Ti": 0.75, "S": -1.88}, "charges_of_unlike_sites_e": {"Ti1": 0.94, "Ti2": 0.76, "Ti3": 0.66}, "mean_basin_volumes_Å3": {"Ti": 13.6, "S": 19.5}}, "structure": {"cell": {"a": 12.721, "b": 5.626, "c": 6.013, "beta": 96.78}, "sites": [["Ti", "4e", 0, 0.0957, 0.25], ["Ti", "8f", 0.0938, 0.4077, 0.9316], ["Ti", "8f", 0.2173, 0.1177, 0.2873], ["S", "8f", 0.105, 0.2028, 0.5881]], "relaxed_in": "r²SCAN", "starting_structure": "a calculated one from the Alexandria database"}, "ground_state": {"method": "r²SCAN", "program": "our DFT code", "energy_above_hull_meV_per_atom": 77, "magnetic_order": "none"}, "run_times": {"this_property": ["Our DFT code, r²SCAN single point with Bader charges (14 atoms, 480 k-points): 26 s on 16 vCPUs (AMD EPYC)."]}}